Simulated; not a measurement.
{"formula": "Ti5Ga3", "space_group": "P6_3/mcm", "property": "Raman spectrum", "method": {"name": "harmonic modes at Γ, from force constants by displacements in r²SCAN", "program": "The DFT code, with our own scripts for the modes and their symmetries", "known_error": "In our tests on 8 metals, half of 23 measured Raman lines were met within 2.1%, but three were 13 to 15% off."}, "notes": ["The lines' areas aren't calculated.", "Scattering by magnons is left out.", "The k-points can move a metal's low modes far: in our tests a denser mesh raised one by half in one metal, and made a large imaginary one real in another.", "The remaining notes are on the crystal's structure and ground state.", "A real form can lie above another if it is made at high pressure or temperature. DFT can also misrank two forms, as r²SCAN puts rutile above anatase, and hcp Co above bcc.", "r²SCAN can give a metal moments that are too large, or that the real one lacks, and can choose the wrong order."], "caution": "Some of these results are doubtful; see the notes after them.", "structure": {"cell": {"a": 7.572, "c": 5.303}, "sites": [["Ti", "4d", "1/3", "2/3", 0], ["Ti", "6g", 0.239, 0, 0.25], ["Ga", "6g", 0.6059, 0, 0.25]], "relaxed_in": "r²SCAN", "starting_structure": "a calculated one from the Materials Project"}, "values": {"lines_allowed_by_symmetry": 10, "strongest_line_cm-1": null, "strongest_line_percent_of_area": null, "strongest_line_efficiency_1e-9_per_cm_per_sr": null, "total_efficiency_1e-9_per_cm_per_sr": null, "lines": [{"frequency_cm-1": 66, "symmetry": "E1g", "kinetic_energy_and_motion": "Ga 64%, Ti 36%"}, {"frequency_cm-1": 128, "symmetry": "E2g", "kinetic_energy_and_motion": "Ga 62%, Ti 38%"}, {"frequency_cm-1": 156, "symmetry": "E2g", "kinetic_energy_and_motion": "Ti 87%"}, {"frequency_cm-1": 161, "symmetry": "E1g", "kinetic_energy_and_motion": "Ti 97%"}, {"frequency_cm-1": 168, "symmetry": "A1g", "kinetic_energy_and_motion": "Ga 66%, Ti 34%"}, {"frequency_cm-1": 189, "symmetry": "E2g", "kinetic_energy_and_motion": "Ga 57%, Ti 43%"}, {"frequency_cm-1": 238, "symmetry": "A1g", "kinetic_energy_and_motion": "Ti 66%, Ga 34%"}, {"frequency_cm-1": 252, "symmetry": "E1g", "kinetic_energy_and_motion": "Ti 67%, Ga 33%"}, {"frequency_cm-1": 259, "symmetry": "E2g", "kinetic_energy_and_motion": "Ti 62%, Ga 38%"}, {"frequency_cm-1": 290, "symmetry": "E2g", "kinetic_energy_and_motion": "Ti 71%, Ga 29%"}], "optical_modes_by_where_symmetry_allows_them": {"Raman": "2A1g + 3E1g + 5E2g", "infrared": "2A2u + 4E1u", "neither Raman nor infrared": "3A2g + B1g + 3B1u + 2B2g + 2B2u + 3E2u"}}, "ground_state": {"method": "r²SCAN", "program": "dft", "energy_above_hull_meV_per_atom": 26, "magnetic_order": "ferromagnetic"}, "notes_on_the_results": {"notes": ["In r²SCAN the crystal has no gap, so any laser would be in resonance.", "A separate calculation of its harmonic spectrum, by frozen waves, found no imaginary mode at its own wavevectors.", "The remaining notes are on the crystal's structure and ground state.", "The crystal lies 26 meV per atom above another structure of this formula, one from the Materials Project in space group I4/mcm."]}, "run_times": {"this_property": ["r²SCAN finite-difference Γ-point phonons with their ground state (16 atoms, 490 k-points, spin-polarised): 16 min on 16 vCPUs (Intel Xeon)."]}}